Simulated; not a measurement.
{"formula": "Rb5AgO2S", "space_group": "P4/mmm", "property": "spin–orbit splittings at the band edges", "method": {"name": "r²SCAN with spin–orbit coupling", "program": "dft", "known_error": "In our tests on 11 semiconductors with no atom heavier than tellurium, r²SCAN's split-off energies were typically 5% under the measured ones (in Carrier and Wei, arXiv:cond-mat/0403409), while its gaps are usually too narrow, and its spin splittings have had only one test against measurement (Sakano et al., arXiv:1205.3005)."}, "notes": ["The bands, and so the gap, were made self-consistent with spin–orbit coupling, with no atom moved.", "The crystal has an inversion, which with time reversal keeps every level twofold, so no band's spins are split.", "The remaining notes are on the crystal's structure and ground state.", "r²SCAN+rVV10 puts Cu's and Ag's filled d levels too high, so such a compound's gap is typically 0.6 to 1.1 eV too narrow, and can close."], "structure": {"cell": {"a": 5.45, "c": 9.394}, "sites": [["Rb", "1a", 0, 0, 0], ["Rb", "4i", 0, 0.5, 0.2435], ["Ag", "1b", 0, 0, 0.5], ["O", "2g", 0, 0, 0.2869], ["S", "1c", 0.5, 0.5, 0]], "relaxed_in": "r²SCAN+rVV10", "starting_structure": "a calculated one, made by putting other elements into a structure from the Materials Project or the Crystallography Open Database and relaxing it with the learned potential PET-OMat"}, "values": {"r²SCAN_gap_without_the_coupling_eV": 1.72, "r²SCAN_gap_with_the_coupling_eV": 1.69, "valence_top_at": "Z", "conduction_bottom_at": "Γ", "valence_spin_splitting_meV": 0, "valence_spin_splitting_coefficient_α_eV_Å": 0, "conduction_spin_splitting_meV": 0, "conduction_spin_splitting_coefficient_α_eV_Å": 0}, "ground_state": {"method": "r²SCAN+rVV10", "program": "dft", "energy_above_hull_meV_per_atom": 25, "magnetic_order": "none"}, "notes_on_the_results": {"notes": ["Without the coupling, neither edge is a threefold level that lies clear of the other bands, so no split-off energy is given."]}, "run_times": {"this_property": ["r²SCAN single point, 2 runs (9 atoms): 5 s (36 k-points) and 13 s (128 k-points) on 4 vCPUs.", "r²SCAN single point with band energies, 2 runs (9 atoms, 36 k-points): 6 s (bands at 17 k-points) and 8 s (bands at 43 k-points) on 4 vCPUs (AMD EPYC).", "r²SCAN+SOC single point with band energies (9 atoms, 36 k-points, with a search for the band edges over many further k-points): 9 s on 16 vCPUs (Intel Xeon).", "Together these used 4.5 vCPU-minutes."]}}